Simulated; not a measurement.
{"formula": "Na5AmTaP4", "space_group": "Cc", "property": "electric field gradients and quadrupole couplings", "method": {"name": "r²SCAN", "program": "dft", "known_error": "In our tests on 74 crystals, none a known magnet or with a U, 83 quadrupole couplings lay typically 10% from the measured ones, but small ones can be far off, and in four salts with nearly degenerate d orbitals Fe's Mössbauer splittings were mostly 1.6 to 3 times too large."}, "notes": ["The gradients are for atoms at rest. Vzz is the tensor's principal value of largest size. A coupling is the size of eQVzz/h, for the isotope's tabulated quadrupole moment Q (Stone, IAEA, INDC(NDS)-0833, 2021). A site's number counts its element's sites in the structure's order.", "Spin–orbit coupling is left out, which can move the gradients at and beside Am and Ta. In our tests it moved some heavy elements' by next to nothing, and Bi's in Bi₂Se₃ by over half.", "The gradients are those of the magnetic state, whose order, uneven filling of the orbitals or slight distortion can give a site a gradient or an asymmetry that the structure's symmetry forbids. Where it makes a site's atoms differ, the largest is given. An NQR line leaves out the hyperfine field of that order, which would split it.", "The remaining notes are on the crystal's structure and ground state.", "Nearly all the compounds of Am from which the hull is built are copies of like elements' compounds, so a missing competing phase is likelier than usual.", "A partly filled 5f shell has several states in r²SCAN, and a calculation can end in one that is up to 0.1 eV per atom above the lowest, with another gap and another ranking of the magnetic orders. In our tests against measurement, r²SCAN bound trivalent americium too weakly, by about 0.8 eV for each Am atom, and tetravalent by 0.4. So it can make americium divalent where it really isn't.", "The ground state's moments on americium are the spins alone, without the orbital moments that spin–orbit coupling brings. In trivalent americium, the usual kind, the orbital moment cancels the spin, so americium may really have no moment.", "With spin–orbit coupling a gap in r²SCAN is usually too narrow, so it needn't be nearer the real one than the gap without.", "r²SCAN can choose the wrong magnetic order, or give one to a crystal that really has none."], "caution": "Some of these results are doubtful; see the notes after them.", "structure": {"cell": {"a": 9.224, "b": 16.067, "c": 7.23, "beta": 91.58}, "sites": [["Na", "4a", 0, 0.0338, 0], ["Na", "4a", 0.0101, 0.3607, 0.3348], ["Na", "4a", 0.2267, 0.4306, 0.8038], ["Na", "4a", 0.2886, 0.0699, 0.3503], ["Na", "4a", 0.3011, 0.266, 0.5003], ["Am", "4a", 0.2079, 0.2356, 0.0094], ["Ta", "4a", 0.006, 0.1653, 0.61], ["P", "4a", 0.001, 0.3064, 0.7223], ["P", "4a", 0.0101, 0.1714, 0.2797], ["P", "4a", 0.2165, 0.0983, 0.7352], ["P", "4a", 0.2875, 0.4019, 0.1977]], "relaxed_in": "r²SCAN", "starting_structure": "a guess, made by putting other elements into another crystal's structure, with its cell estimated from like compounds, by learned potentials and a fit to DFT's volumes"}, "values": {"sites": {"Na1": {"Vzz_1e21_V_per_m2": -0.63, "asymmetry": 0.31, "Vzz_axis": "at 31° to its shortest bond (to P)", "isotope": "23Na", "quadrupole_coupling_size_MHz": 1.58, "highest_NQR_line_MHz": 0.801}, "Na2": {"Vzz_1e21_V_per_m2": 0.87, "asymmetry": 0.98, "isotope": "23Na", "quadrupole_coupling_size_MHz": 2.19, "highest_NQR_line_MHz": 1.26}, "Na3": {"Vzz_1e21_V_per_m2": 0.83, "asymmetry": 1.0, "isotope": "23Na", "quadrupole_coupling_size_MHz": 2.1, "highest_NQR_line_MHz": 1.21}, "Na4": {"Vzz_1e21_V_per_m2": 0.79, "asymmetry": 0.37, "Vzz_axis": "at 90° to its shortest bond (to P)", "isotope": "23Na", "quadrupole_coupling_size_MHz": 1.98, "highest_NQR_line_MHz": 1.01}, "Na5": {"Vzz_1e21_V_per_m2": -0.46, "asymmetry": 0.92, "Vzz_axis": "at 80° to its shortest bond (to P)", "isotope": "23Na", "quadrupole_coupling_size_MHz": 1.16, "highest_NQR_line_MHz": 0.657}, "Am": {"Vzz_1e21_V_per_m2": null}, "Ta": {"Vzz_1e21_V_per_m2": -8.88, "asymmetry": 0.29, "isotope": "181Ta", "quadrupole_coupling_size_MHz": 680, "highest_NQR_line_MHz": 145}, "P1": {"Vzz_1e21_V_per_m2": -2.12, "asymmetry": 0.97}, "P2": {"Vzz_1e21_V_per_m2": -4.06, "asymmetry": 0.37}, "P3": {"Vzz_1e21_V_per_m2": -3.04, "asymmetry": 0.45}, "P4": {"Vzz_1e21_V_per_m2": -2.98, "asymmetry": 0.57}}}, "ground_state": {"method": "r²SCAN", "program": "dft", "energy_above_hull_meV_per_atom": 19, "magnetic_order": "ferromagnetic", "kind_of_order_is_decided_in_this_method": false}, "notes_on_the_results": {"notes": ["In 10²¹ V/m², Vzz comes out as −24.6 (asymmetry 0.31) at Am. That isn't given as a value, since the f shell may be partly filled, and this calculation can't be relied on for which of its orbitals are filled.", "Where the asymmetry is near 1, Vzz's sign and axis say little.", "The remaining notes are on the crystal's structure and ground state.", "The magnetic order is undecided, since the lowest states are too close to rank with confidence.", "The gap depends on the order: in r²SCAN and on the same k-points, another state, with opposed spins and no net moment, has a gap that is 0.07 eV wider.", "In r²SCAN, a gap as narrow as this crystal's is often half the real one, or less."]}, "run_times": {"this_property": ["r²SCAN single point with electric field gradients (22 atoms, 80 k-points, spin-polarised): 84 s on 16 vCPUs (Intel Xeon)."]}}